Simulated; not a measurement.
{"material": "amorphous Si₀.₆Mg₀.₄O₁.₁₆N₀.₂₉ on monolayer MoS₂", "family": "amorphous insulators on monolayer channels", "design": {"channel": "MoS2", "host": "Si", "guest": "Mg", "share": 0.4, "nitrogen": 0.2}, "what": "one cell of amorphous Si₀.₆Mg₀.₄O₁.₁₆N₀.₂₉", "formula": "Mg20N14O59Si30", "method": "Quenched from the melt with the learned potential PET-MAD, which also gave the vibrations, and relaxed with its cell in r²SCAN (our DFT code). The gap with vibrations is from one snapshot, so its difference from the gap at rest is noisy. A gap is at Γ. It passes over one filled level for every 20 anions, and up to as many empty ones that are spread over fewer than ten atoms. The optical permittivity is from r²SCAN in VASP.", "check_against_measurements": {"summary": "This method failed its check, against 20 barriers for holes by photoemission on MoS₂ and WS₂ of one or more layers. A change of insulator was 1.31 eV off (root mean square), where 0.5 was allowed and predicting no change gives 1.28. The values were 1.0 eV off, and the worst, one each of TiO₂ and ZnO, 2.5 eV. Three changes of channel on silica were 0.95 eV off, against 0.57. Six conduction edges by internal photoemission were from 0.4 eV too low to 1.4 eV too high. These figures are from before hydrogen was tethered to the anions in the melt. The channel's gap, which the barrier for electrons subtracts, is unchecked, as are the density, the permittivity and the bonds.", "properties": {}}, "caveats": ["By our own rule, a cell is partly crystallised if its cations' strongest Bragg peak is over half a perfect crystal's. Glassy ones have 0.15 to 0.4 of it, and some lie between.", "The hybrid's gaps of these glasses can miss those of real films by about 2 eV either way. Silica's is 9.9 eV against a measured 8.9 (Afanas'ev and Stesmans, 2000)."], "quench_ps": 14.4, "partly_crystallised": false, "density_g_cm3": 2.481, "optical_permittivity_zz": 2.518, "gap_ev": {"r2scan": 4.205, "hse06": 5.138, "dielectric_dependent_pbe0": 7.185, "dielectric_dependent_pbe0_with_vibrations": 6.94}, "cations": {"Mg": {"anions_around": 4.6, "median_bond_angstrom": 2.065}, "Si": {"anions_around": 4.0, "median_bond_angstrom": 1.647}}, "largest_force_left_ev_angstrom": 0.033, "structure_from_learned_potential": {"lattice_angstrom": [[11.81, 0.0, 0.0], [0.0, 11.81, 0.0], [0.0, 0.0, 11.81]], "sites_fractional": [["Mg", 0.448, 0.6638, 0.3615], ["Si", 0.668, 0.2812, 0.1587], ["O", 0.8068, 0.5523, 0.7355], ["Mg", 0.906, 0.1549, 0.1258], ["N", 0.6762, 0.4158, 0.2043], ["O", 0.7347, 0.3596, 0.8079], ["O", 0.4432, 0.8137, 0.24], ["Si", 0.6174, 0.9397, 0.0528], ["Si", 0.3992, 0.3362, 0.9834], ["O", 0.0541, 0.2679, 0.1182], ["Si", 0.3832, 0.7197, 0.1396], ["O", 0.8898, 0.2565, 0.9859], ["Mg", 0.5069, 0.3412, 0.7195], ["N", 0.5439, 0.2048, 0.5793], ["N", 0.1397, 0.9309, 0.9445], ["N", 0.3545, 0.0872, 0.2332], ["Si", 0.6597, 0.2535, 0.5096], ["Si", 0.9889, 0.6849, 0.0135], ["N", 0.4687, 0.941, 0.0075], ["Si", 0.5693, 0.8682, 0.2927], ["O", 0.5353, 0.7934, 0.8327], ["O", 0.9736, 0.7099, 0.7412], ["O", 0.9542, 0.1828, 0.2873], ["O", 0.3109, 0.7874, 0.8942], ["Si", 0.2037, 0.8024, 0.981], ["Si", 0.976, 0.3506, 0.0311], ["O", 0.9017, 0.4437, 0.0994], ["O", 0.5566, 0.2057, 0.2135], ["Mg", 0.4923, 0.5323, 0.9538], ["O", 0.451, 0.4265, 0.0744], ["O", 0.6155, 0.7479, 0.3473], ["Mg", 0.6338, 0.8548, 0.7093], ["Mg", 0.7442, 0.4521, 0.0365], ["O", 0.9222, 0.0292, 0.0268], ["O", 0.8349, 0.9622, 0.3944], ["Si", 0.0581, 0.2624, 0.2565], ["O", 0.6646, 0.2992, 0.0225], ["O", 0.7542, 0.7573, 0.7803], ["Si", 0.2038, 0.1891, 0.7068], ["Si", 0.4443, 0.8073, 0.9317], ["O", 0.9461, 0.923, 0.8244], ["O", 0.1363, 0.079, 0.7604], ["O", 0.323, 0.9715, 0.7931], ["Mg", 0.6609, 0.0792, 0.2899], ["O", 0.9323, 0.1517, 0.5604], ["Mg", 0.9103, 0.5561, 0.2278], ["O", 0.1827, 0.4939, 0.4455], ["Si", 0.4165, 0.045, 0.7217], ["O", 0.7532, 0.294, 0.6014], ["O", 0.0569, 0.4036, 0.9354], ["N", 0.9481, 0.8948, 0.594], ["O", 0.6532, 0.3565, 0.4244], ["Si", 0.8539, 0.6649, 0.8021], ["Si", 0.9894, 0.9356, 0.96], ["O", 0.3913, 0.365, 0.5967], ["Mg", 0.4542, 0.4976, 0.5268], ["O", 0.3535, 0.2951, 0.2342], ["O", 0.2022, 0.2857, 0.8007], ["O", 0.7059, 0.1434, 0.4397], ["Mg", 0.8736, 0.1179, 0.4117], ["Mg", 0.412, 0.4563, 0.2306], ["Mg", 0.1406, 0.6441, 0.7555], ["O", 0.9429, 0.3111, 0.7093], ["Si", 0.2976, 0.1896, 0.3161], ["O", 0.1333, 0.2361, 0.6005], ["Si", 0.7507, 0.6925, 0.3605], ["Mg", 0.8676, 0.039, 0.6731], ["O", 0.1632, 0.7111, 0.3845], ["O", 0.0583, 0.3946, 0.2904], ["O", 0.7937, 0.1512, 0.7753], ["O", 0.7335, 0.5568, 0.3723], ["N", 0.8217, 0.7457, 0.47], ["O", 0.3492, 0.2033, 0.4391], ["O", 0.9771, 0.5662, 0.3859], ["N", 0.6478, 0.9312, 0.1911], ["O", 0.2652, 0.3642, 0.9857], ["N", 0.5062, 0.5078, 0.3619], ["O", 0.5526, 0.9648, 0.3854], ["O", 0.1326, 0.6548, 0.5896], ["O", 0.1362, 0.8539, 0.7321], ["Si", 0.4046, 0.2334, 0.5599], ["Si", 0.0002, 0.2666, 0.5904], ["O", 0.4899, 0.1083, 0.8236], ["Si", 0.6908, 0.49, 0.7754], ["Si", 0.1828, 0.3981, 0.8787], ["Si", 0.4276, 0.1915, 0.1688], ["O", 0.6302, 0.0688, 0.9928], ["O", 0.2099, 0.5124, 0.8147], ["Si", 0.1871, 0.9607, 0.8072], ["Si", 0.9967, 0.8468, 0.7138], ["O", 0.9942, 0.3672, 0.498], ["O", 0.1123, 0.7029, 0.9421], ["O", 0.7557, 0.178, 0.1883], ["O", 0.5872, 0.4841, 0.6879], ["O", 0.3419, 0.6166, 0.2207], ["O", 0.9587, 0.8234, 0.0411], ["O", 0.7309, 0.941, 0.5959], ["O", 0.1642, 0.2007, 0.316], ["O", 0.03, 0.6387, 0.1365], ["Mg", 0.166, 0.681, 0.2253], ["Mg", 0.6679, 0.7165, 0.9175], ["O", 0.3514, 0.6331, 0.4966], ["N", 0.2583, 0.7949, 0.1143], ["Si", 0.493, 0.0843, 0.9569], ["N", 0.4701, 0.6988, 0.0275], ["Mg", 0.9947, 0.7039, 0.4832], ["O", 0.5042, 0.9657, 0.6549], ["Mg", 0.7511, 0.1883, 0.9356], ["Mg", 0.5983, 0.0308, 0.531], ["Si", 0.81, 0.2775, 0.7236], ["Mg", 0.3442, 0.9422, 0.159], ["N", 0.3362, 0.1491, 0.6597], ["N", 0.8777, 0.6381, 0.9407], ["O", 0.8108, 0.7052, 0.235], ["O", 0.7048, 0.8506, 0.0004], ["O", 0.6517, 0.5437, 0.9024], ["Mg", 0.808, 0.8374, 0.1366], ["N", 0.4255, 0.194, 0.0238], ["Si", 0.6384, 0.461, 0.3351], ["O", 0.4567, 0.3791, 0.8679], ["Si", 0.0534, 0.4574, 0.4135], ["Si", 0.8308, 0.8829, 0.5065], ["Si", 0.2141, 0.6273, 0.4824]]}, "structure_after_r2scan": {"lattice_angstrom": [[11.753, 0.225, 0.061], [0.225, 11.855, -0.05], [0.061, -0.05, 11.861]], "sites_fractional": [["Mg", 0.4486, 0.661, 0.3605], ["Si", 0.6803, 0.2555, 0.1808], ["O", 0.819, 0.5457, 0.754], ["Mg", 0.9213, 0.1491, 0.1314], ["N", 0.6635, 0.3903, 0.2248], ["O", 0.7542, 0.3557, 0.8316], ["O", 0.4384, 0.8209, 0.2352], ["Si", 0.6182, 0.9334, 0.0535], ["Si", 0.4043, 0.3325, 0.9734], ["O", 0.0796, 0.2924, 0.1201], ["Si", 0.3849, 0.7251, 0.1334], ["O", 0.9168, 0.247, 0.9944], ["Mg", 0.509, 0.3653, 0.7022], ["N", 0.5399, 0.2086, 0.5935], ["N", 0.1302, 0.9365, 0.939], ["N", 0.3505, 0.096, 0.2285], ["Si", 0.6563, 0.2532, 0.5257], ["Si", 0.9966, 0.6916, 0.0134], ["N", 0.4695, 0.9421, 0.009], ["Si", 0.5637, 0.8646, 0.2898], ["O", 0.5343, 0.7964, 0.8296], ["O", 0.9718, 0.7102, 0.7365], ["O", 0.9905, 0.1766, 0.2798], ["O", 0.3117, 0.7936, 0.8916], ["Si", 0.203, 0.8107, 0.9772], ["Si", 0.9846, 0.3545, 0.0328], ["O", 0.8975, 0.4422, 0.1001], ["O", 0.5706, 0.1716, 0.2111], ["Mg", 0.5012, 0.5211, 0.9189], ["O", 0.4631, 0.4279, 0.0514], ["O", 0.6045, 0.7402, 0.3406], ["Mg", 0.6313, 0.8541, 0.707], ["Mg", 0.733, 0.4316, 0.0628], ["O", 0.9018, 0.0327, 0.0151], ["O", 0.827, 0.9731, 0.3925], ["Si", 0.0715, 0.2788, 0.2548], ["O", 0.6973, 0.2673, 0.0462], ["O", 0.7495, 0.7512, 0.778], ["Si", 0.1963, 0.1886, 0.7042], ["Si", 0.4444, 0.8104, 0.9304], ["O", 0.9367, 0.9162, 0.8239], ["O", 0.1244, 0.0814, 0.7518], ["O", 0.3128, 0.973, 0.7902], ["Mg", 0.6798, 0.0514, 0.3072], ["O", 0.9298, 0.1637, 0.5415], ["Mg", 0.9234, 0.5538, 0.2252], ["O", 0.1801, 0.5034, 0.4366], ["Si", 0.4096, 0.0406, 0.7213], ["O", 0.7426, 0.2914, 0.6245], ["O", 0.057, 0.4141, 0.9353], ["N", 0.9397, 0.891, 0.5875], ["O", 0.6481, 0.3649, 0.454], ["Si", 0.8572, 0.6675, 0.8064], ["Si", 0.9799, 0.9356, 0.9559], ["O", 0.3783, 0.3671, 0.5928], ["Mg", 0.3682, 0.4752, 0.4747], ["O", 0.3825, 0.2992, 0.2334], ["O", 0.1919, 0.2835, 0.8], ["O", 0.7014, 0.1465, 0.4498], ["Mg", 0.8716, 0.1327, 0.3899], ["Mg", 0.4373, 0.458, 0.2081], ["Mg", 0.1366, 0.643, 0.7478], ["O", 0.9456, 0.3061, 0.7084], ["Si", 0.3127, 0.2048, 0.3155], ["O", 0.1326, 0.2359, 0.5938], ["Si", 0.7412, 0.6847, 0.3585], ["Mg", 0.864, 0.0481, 0.6507], ["O", 0.1439, 0.7233, 0.3745], ["O", 0.031, 0.406, 0.2952], ["O", 0.8097, 0.1446, 0.7794], ["O", 0.7184, 0.5527, 0.3784], ["N", 0.8057, 0.754, 0.4609], ["O", 0.3654, 0.2025, 0.4384], ["O", 0.9689, 0.5789, 0.3945], ["N", 0.6491, 0.9194, 0.1908], ["O", 0.2693, 0.3665, 0.9786], ["N", 0.4914, 0.4995, 0.3599], ["O", 0.5553, 0.9586, 0.3873], ["O", 0.1216, 0.6639, 0.5823], ["O", 0.1288, 0.8576, 0.7262], ["Si", 0.4011, 0.233, 0.5667], ["Si", 0.9989, 0.2706, 0.585], ["O", 0.4887, 0.0927, 0.8216], ["Si", 0.7098, 0.4864, 0.8083], ["Si", 0.1823, 0.3993, 0.875], ["Si", 0.4403, 0.1854, 0.1656], ["O", 0.6365, 0.0579, 0.9894], ["O", 0.2076, 0.5099, 0.806], ["Si", 0.1766, 0.9636, 0.8014], ["Si", 0.9892, 0.8466, 0.7097], ["O", 0.9953, 0.3825, 0.5078], ["O", 0.118, 0.7086, 0.9402], ["O", 0.7792, 0.1646, 0.2284], ["O", 0.5905, 0.4989, 0.7448], ["O", 0.3466, 0.6223, 0.2129], ["O", 0.9632, 0.8309, 0.0484], ["O", 0.7238, 0.9474, 0.5943], ["O", 0.1855, 0.2543, 0.3254], ["O", 0.0362, 0.6405, 0.1345], ["Mg", 0.1694, 0.6917, 0.2172], ["Mg", 0.6628, 0.7118, 0.9188], ["O", 0.3348, 0.6434, 0.4817], ["N", 0.2571, 0.8036, 0.11], ["Si", 0.4992, 0.0797, 0.9539], ["N", 0.4734, 0.7014, 0.0221], ["Mg", 0.9804, 0.7193, 0.4842], ["O", 0.4949, 0.9603, 0.6479], ["Mg", 0.7849, 0.1574, 0.9462], ["Mg", 0.5875, 0.0346, 0.5329], ["Si", 0.8157, 0.2733, 0.7368], ["Mg", 0.3403, 0.9489, 0.1566], ["N", 0.3306, 0.147, 0.6589], ["N", 0.885, 0.6543, 0.9432], ["O", 0.8048, 0.6879, 0.2338], ["O", 0.7054, 0.842, 0.9983], ["O", 0.6716, 0.5374, 0.9361], ["Mg", 0.8035, 0.8133, 0.1301], ["N", 0.4364, 0.1943, 0.022], ["Si", 0.6276, 0.4526, 0.3513], ["O", 0.4553, 0.3603, 0.8524], ["Si", 0.0453, 0.4683, 0.4178], ["Si", 0.8191, 0.888, 0.5007], ["Si", 0.1988, 0.6441, 0.471]]}, "run_times": ["r²SCAN and HSE06 on the channel in our DFT code, 2 runs (3 to 12 atoms): 8 to 30 s each on 16 vCPUs (AMD EPYC, Intel Xeon).", "melt, quench and vibrations of the glass with PET-MAD, 6 runs (123 atoms): 1,501 to 3,233 s each on 4 vCPUs (AMD EPYC, Intel Xeon).", "r²SCAN relaxation of the glass in our DFT code, 6 runs (123 atoms): 155 to 397 s each on 16 vCPUs (AMD EPYC).", "levels of the glass in our DFT code, once with HSE06 and twice with dielectric-dependent PBE0, 6 runs (123 atoms): 202 to 464 s each on 16 vCPUs (AMD EPYC, Intel Xeon).", "melt and quench of the film with PET-MAD, 16 runs (147 atoms): 1,793 to 3,289 s each on 4 vCPUs (AMD EPYC).", "relaxation of the sheet on the film with PET-MAD and D3, 16 runs (183 atoms): 281 to 865 s each on 4 vCPUs (AMD EPYC, Intel Xeon).", "r²SCAN+rVV10 relaxation of the stack in our DFT code, 16 runs (183 atoms): 48 to 114 s each on 16 vCPUs (AMD EPYC)."]}